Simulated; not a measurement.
{"formula": "Ga2TeS2", "space_group": "I4_1md", "property": "point defect", "of": {"defect": "interstitial H"}, "method": {"name": "r²SCAN+rVV10 supercell at one k-point, searched from several starting structures in PBEsol, corrected for its size, and set against HSE06's band edges", "program": "VASP 6.6.1, with our DFT code for the band edges and the permittivity, and pydefect 0.10.1 for the correction", "known_error": "Hydrogen's levels were 0.07 eV from measured ones on average in eight semiconductors, though in wide gaps it came out deep where a shallow state is also seen; formation energies were 0.5 eV off for Schottky and Frenkel pairs, nearly all in halides, and a like calculation of neutral oxygen vacancies was 0.8 eV off."}, "notes": ["Charges from +1 to −1 were calculated, in a supercell of 50 atoms whose images lie 10.1 Å apart. There, at one mean-value k-point, away from Γ, VASP relaxed eleven defect structures with PBEsol, and then, with r²SCAN+rVV10, the best at each charge that the defect held. A relaxation stops, often at its first step in the second functional, once it is predicted to gain under 4 meV more in the first or 8 meV in the second, and that gain is counted. One that runs out of steps may have up to 50 meV left. The size correction (after Kumagai and Oba) uses a static permittivity of 7.4 to 9.1 by axis.", "H₂ is taken as no richer than at 1000 K and 1 bar, and all else is at 0 K. Steam and hydrogen's other gaseous compounds are counted only as solids at 0 K, so in a crystal that hydrogen reduces easily the true formation energy is higher.", "Only its likeliest places were calculated, so a lower one may have been missed. Only the nearest neighbours are listed, so longer bonds may be left out. HSE06 often makes so wide a gap too narrow, by a few tenths of an eV or, in the widest, by over 2 eV, so levels may lie further from one edge or both than is given, and one just inside the true gap may be missed. The edges' error also passes into the formation energies of charged states, and of those with a shallow or localised carrier.", "The remaining notes are on the crystal's structure and ground state.", "The gap in r²SCAN+rVV10 is typically 20 to 30% too narrow, by our tests.", "With spin–orbit coupling a gap in r²SCAN+rVV10 is usually too narrow, so it needn't be nearer the real one than the gap without."], "values": {"host_band_gap_eV": 3.02, "stable_charges": [1, -1], "transition_levels": [{"charges": "+1/-1", "above_valence_band_eV": 1.81, "below_conduction_band_eV": 1.21}], "formation_energy_with_fermi_level_at_valence_band_top_eV": {"+1": 0.28, "-1": 3.91}, "formation_energy_with_fermi_level_in_mid_gap_eV": 1.79, "growth_for_these_energies": {"favours_the_defect": "most", "chemical_potentials_from_elements_at_0_K_eV": {"H": -0.71}, "in_equilibrium_with": ["H₂ gas at 1000 K and 1 bar"]}}, "structure": {"cell": {"a": 7.079, "c": 10.117}, "sites": [["Ga", "8b", 0, 0.2222, 0], ["Te", "4a", 0, 0, 0.5883], ["S", "8b", 0, 0.2579, 0.2248]], "relaxed_in": "r²SCAN+rVV10", "starting_structure": "a calculated one from the Materials Project"}, "ground_state": {"method": "r²SCAN+rVV10", "program": "our DFT code", "energy_above_hull_meV_per_atom": 0, "magnetic_order": "none"}, "notes_on_the_results": {"notes": ["Aligned by the mean electrostatic potential, HSE06's valence-band top lies 0.30 eV below r²SCAN+rVV10's, and its conduction-band bottom 0.28 eV above r²SCAN+rVV10's, whose gap is 2.43 eV with the supercell's settings. These values leave out spin–orbit coupling, which narrows the ground state's gap by 0.12 eV. Unless it is said below, a deep level stays put while those edges move, so its depth changes by that edge's shift.", "The level (+1/−1) takes more than one electron at once (negative U), and there the charge 0 lies 0.24 eV higher with its electron self-trapped (and its self-interaction taken out).", "At a charge of +1, it has 1 Te at 1.64 Å. At a charge of −1, it has 1 Ga at 1.56 Å.", "The following capture's numbers are only for information, and aren't settled, since one of its two states is never stable. At a charge of 0 the defect can capture a hole from the valence-band top, which frees 2.05 eV. The atoms then move, by 5.3 amu^½ Å in mass-weighted distance, and give 1.03 eV to phonons, so the emission peaks at 1.02 eV. Of that relaxation, 0.08 eV is the correction for the cell's size, mostly for the ions' polarisation beyond it. The motion and its forces are only those within the cell. By the forces that set off that motion, the phonons' mean energy is 22 meV, and so the Huang–Rhys factor is 48. That makes the band 0.35 eV wide at half its height in the cold, and 0.56 eV at 300 K. The two states' parabolas cross 0.25 eV up, which is the classical barrier to capture without light. Any error in HSE06's gap passes into these energies. This capture is at the level (+1/0), 2.05 eV above the valence-band top and 0.96 eV below the conduction-band bottom. That isn't among the levels above, since the state at a charge of 0 misses being stable by 0.24 eV where it comes nearest. In that state the electron traps itself. 37% of its orbital is on one Ga, with 18% on one Te, 8% on one S and 7% on one H nearby. The Ga's 3 bonds to S, of 2.28 to 2.34 Å, lengthen by between 0.07 and 0.35 Å, and its bond to Te, of 2.57 Å, lengthens by 0.04 Å. The Ga moves 0.20 Å relative to those neighbours. A bond breaks between one H and one Te, which part from 1.64 to 2.47 Å. A bond forms between one H and one S, which close from 2.89 to 1.44 Å.", "With the Fermi level at the valence-band top, the formation energy is 2.33 eV at a charge of 0. By these runs that charge is never stable."]}, "run_times": {"this_property": ["Our DFT code, r²SCAN single point, 2 runs (10 atoms): 7 s (75 k-points) and 13 s (144 k-points) on 4 vCPUs.", "Our DFT code, r²SCAN single point with band energies, 3 runs (10 atoms, 75 k-points): from 12 s (bands at 4 k-points) to 16 s (bands at 43 k-points) on 4 vCPUs, summing to 42 s.", "Our DFT code, HSE06 single point with band energies (10 atoms, 75 k-points, bands at 2 k-points): 81 s on 16 vCPUs (AMD EPYC).", "Our DFT code, r²SCAN DFPT Γ-point phonons, permittivity and Born charges with their ground state (10 atoms, 75 k-points, further k-points of its own for the field's response): 33 s on 16 vCPUs (AMD EPYC).", "pydefect, finite-size charge corrections, 14 runs: 2 to 4 s each on 4 vCPUs (AMD EPYC), summing to 42 s.", "Its runs, timed or not, include those on the perfect crystal, and any on an element, but not those behind its hull of competing phases."]}}